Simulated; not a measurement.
{"formula": "NaY(PO4)F", "space_group": "C2/m", "property": "point defect", "of": {"defect": "Zr on Y's site"}, "method": {"name": "r²SCAN supercell at one k-point, searched from several starting structures in PBEsol, corrected for its size, and set against HSE06's band edges", "program": "VASP 6.6.1, with our DFT code for the band edges and the permittivity, and pydefect 0.10.1 for the correction"}, "notes": ["Charges from +1 to −1 were calculated, in a supercell of 64 atoms whose images lie 9.5 Å apart. There, at one mean-value k-point, away from Γ, VASP relaxed 13 defect structures with PBEsol, and then, with r²SCAN, the best at each charge that the defect held. A relaxation stops, often at its first step in the second functional, once it is predicted to gain under 4 meV more in the first or 8 meV in the second, and that gain is counted. One that runs out of steps may have up to 50 meV left. The size correction (after Kumagai and Oba) uses a static permittivity of 8.4 to 12.1 by axis.", "Where Zr has a partly filled d or f shell, its levels are less sure, since r²SCAN misplaces such a shell.", "Each charge's spin was chosen at a k-point that splits degenerate levels, and in PBEsol unless another came close there, so a higher one may be the true one. Only the nearest neighbours are listed, so longer bonds may be left out. HSE06 often makes so wide a gap too narrow, by a few tenths of an eV or, in the widest, by over 2 eV, so levels may lie further from one edge or both than is given, and one just inside the true gap may be missed. The edges' error also passes into the formation energies of charged states, and of those with a shallow or localised carrier.", "The remaining notes are on the crystal's structure and ground state.", "The gap in r²SCAN is typically 20 to 30% too narrow, by our tests."], "caution": "Some of these results are doubtful; see the notes after them.", "structure": {"cell": {"a": 8.916, "b": 6.936, "c": 6.472, "beta": 105.99}, "sites": [["Na", "4g", 0, 0.205, 0], ["Y", "4i", 0.2172, 0, 0.6175], ["P", "4i", 0.346, 0, 0.2233], ["O", "4i", 0.2411, 0, 0.992], ["O", "4i", 0.4821, 0, 0.7744], ["O", "8j", 0.1938, 0.3243, 0.6544], ["F", "4i", 0.0192, 0, 0.3096]], "relaxed_in": "r²SCAN", "starting_structure": "a calculated one from the Materials Project"}, "values": {"host_band_gap_eV": 7.52, "stable_charges": [1, 0, -1], "transition_levels": [{"charges": "+1/0", "above_valence_band_eV": 5.39, "below_conduction_band_eV": 2.12}, {"charges": "0/-1", "above_valence_band_eV": 6.92, "below_conduction_band_eV": 0.6}], "formation_energy_with_fermi_level_at_valence_band_top_eV": {"+1": -3.55, "0": 1.84, "-1": 8.76}, "formation_energy_with_fermi_level_in_mid_gap_eV": 0.21, "growth_for_these_energies": {"favours_the_defect": "most", "chemical_potentials_from_elements_at_0_K_eV": {"Zr": -4.0, "Y": -5.34}, "in_equilibrium_with": ["solid NaF from the Materials Project", "solid YPO₄ from the Materials Project", "solid NaP₁₅ from the Materials Project", "solid ZrO₂ from the Materials Project", "solid Na₅Zr₂F₁₃ from the Materials Project", "solid NaZr₂(PO₄)₃ from the Materials Project"]}, "unpaired_electrons": {"+1": 0, "0": 1, "-1": 2}, "capture_of_a_carrier": {"charge_before": 0, "captures": "hole", "zero_phonon_line_eV": 5.39, "relaxation_energy_eV": 1.16, "mean_phonon_energy_meV": 86, "huang_rhys_factor": 13.4, "classical_barrier_to_nonradiative_capture_eV": 3.86, "emission_peak_if_radiative_eV": 4.23, "emission_width_at_300_K_eV": 0.77}}, "ground_state": {"method": "r²SCAN", "program": "our DFT code", "energy_above_hull_meV_per_atom": 2, "magnetic_order": "none"}, "notes_on_the_results": {"notes": ["Aligned by the mean electrostatic potential, HSE06's valence-band top lies 0.84 eV below r²SCAN's, and its conduction-band bottom 0.23 eV above r²SCAN's, whose gap is 6.44 eV with the supercell's settings. Unless it is said below, a deep level stays put while those edges move, so its depth changes by that edge's shift.", "At a charge of +1, it has 6 O at 2.17 to 2.33 Å and 2 F at 2.17 Å, where Y had 2 F at 2.28 Å and 6 O at 2.28 to 2.45 Å. At a charge of 0, with one unpaired electron and 95% of the atoms' spin on one Zr, it has 2 F at 2.22 to 2.27 Å and 6 O at 2.27 to 2.38 Å, where Y had 2 F at 2.28 Å and 6 O at 2.28 to 2.45 Å. At a charge of −1, with two unpaired electrons and 92% of the atoms' spin on one Zr, it has 2 F at 2.27 to 2.34 Å and 5 O at 2.31 to 2.39 Å, where Y had 2 F at 2.28 Å and 6 O at 2.28 to 2.45 Å (of which 1 O is now 3.23 Å away).", "These energies put the crystal 2 meV per atom above its competing phases of other formulas, which is within the functional's error, so it is taken as level with them, which narrows the chemical potentials' range or fixes them.", "At a charge of 0 the defect can capture a hole from the valence-band top, which frees 5.39 eV. The atoms then move, by 1.9 amu^½ Å in mass-weighted distance, and give 1.16 eV to phonons, so the emission peaks at 4.23 eV. Of that relaxation, 0.57 eV is the correction for the cell's size, mostly for the ions' polarisation beyond it. The motion and its forces are only those within the cell. By the forces that set off that motion, the phonons' mean energy is 86 meV, and so the Huang–Rhys factor is 13. That makes the band 0.75 eV wide at half its height in the cold, and 0.77 eV at 300 K. The two states' parabolas cross 3.9 eV up, which is the classical barrier to capture without light. Any error in HSE06's gap passes into these energies. Stiff modes rule the phonons' mean energy, so the Huang–Rhys factor is a lower bound. This isn't the light of a transition within Zr's own d or f shells, which wasn't calculated. The hole is taken from its band's edge, though by this method it first traps itself in this crystal, by 1.09 eV, which would lower the zero-phonon line by as much. In our tests in GaN, this method's emission peaks were 0.15 to 0.9 eV too low.", "F₂ and O₂ are taken as no richer than at 1000 K and 1 bar, and all else is at 0 K. With the Fermi level less than 3.55 eV above the valence-band top its energy is below zero, so it would form until it had pushed the Fermi level back."], "on_the_method": {"known_error": "Twenty donors' levels were 0.15 eV from measured ones on average, but the seven deeper than 0.1 eV were 0.4 off and the worst 1.4; formation energies were 0.5 eV off for Schottky and Frenkel pairs, nearly all in halides, and a like calculation of neutral oxygen vacancies was 0.8 eV off."}}, "run_times": {"this_property": ["Our DFT code, r²SCAN single point (16 atoms, 48 k-points): 9 s on 4 vCPUs (Intel Xeon).", "Our DFT code, HSE06 single point with band energies (16 atoms, 30 k-points, bands at 2 k-points): 37 s on 16 vCPUs (Intel Xeon).", "Our DFT code, r²SCAN single point with band energies (16 atoms, 100 k-points, bands at 4 k-points): 13 s on 4 vCPUs (Intel Xeon).", "Our DFT code, r²SCAN DFPT Γ-point phonons, permittivity and Born charges with their ground state (16 atoms, 48 k-points, further k-points of its own for the field's response): 28 s on 16 vCPUs (AMD EPYC).", "pydefect, finite-size charge corrections, 14 runs: 2 to 3 s each on 4 vCPUs, summing to 30 s.", "Its runs, timed or not, include those on the perfect crystal, and any on an element, but not those behind its hull of competing phases."]}}